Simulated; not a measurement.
{"formula": "C6H10O", "space_group": "P2_12_12_1", "property": "effective masses", "method": {"name": "r²SCAN+rVV10 without spin–orbit coupling or phonons, as the bare bands' conductivity masses, averaged over each edge's carriers at 300 K", "program": "The DFT code and BoltzTraP2 26.3.1"}, "notes": ["A carrier's mass is the harmonic mean over directions.", "The distance to the next band is the least at one k-point, among the states within 0.1 eV of the edge.", "Values are capped at 50 mₑ. A heavier mass is only rough, and the interpolation's noise can make it far too light.", "Coordinates of k are in the reciprocal axes of the conventional cell.", "The remaining notes are on the crystal's structure and ground state.", "In a crystal of molecules, the gap in r²SCAN+rVV10 was typically 35 to 45% narrower than by G₀W₀ in our tests."], "values": {"electron_mass_mₑ": 8.1, "electron_masses_by_direction_mₑ": {"along b": 3.6, "along c": 16, "along a": 32}, "electron_density_of_states_mass_mₑ": 11, "effective_density_of_conduction_states_at_300_K_per_cm3": 9.5e+20, "conduction_bottom_at": "Γ", "distance_to_the_next_conduction_band_eV": 0.0, "hole_mass_mₑ": 5.6, "hole_masses_by_direction_mₑ": {"along b": 3.7, "along a": 4.0, "along c": "over 50"}, "hole_density_of_states_mass_mₑ": 9.2, "effective_density_of_valence_states_at_300_K_per_cm3": 7e+20, "valence_top_at": "zone-boundary point k = (0, 0.5, 0)", "distance_to_the_next_valence_band_eV": 0.0}, "structure": {"cell": {"a": 5.166, "b": 6.993, "c": 14.673}, "sites": [["C", "4a", -0.032, 0.1717, 0.4091], ["C", "4a", 0.0591, 0.3141, 0.1106], ["C", "4a", 0.1006, 0.4845, 0.0465], ["C", "4a", 0.2381, 0.9981, 0.7973], ["C", "4a", 0.2126, 0.8164, 0.349], ["C", "4a", 0.2212, 0.177, 0.3586], ["H", "4a", 0.0952, 0.1797, 0.0747], ["H", "4a", 0.0415, -0.0048, 0.7696], ["H", "4a", 0.0295, 0.9717, 0.5123], ["H", "4a", 0.1266, 0.8196, 0.9107], ["H", "4a", 0.1449, 0.1994, 0.9039], ["H", "4a", 0.2015, 0.3204, 0.1659], ["H", "4a", 0.1328, 0.0084, 0.2383], ["H", "4a", 0.2983, 0.4927, 0.0203], ["H", "4a", 0.239, 0.6941, 0.3034], ["H", "4a", 0.266, 0.6884, 0.8211], ["O", "4a", 0.1714, 0.8121, 0.0849]], "relaxed_in": "r²SCAN+rVV10", "starting_structure": "a measured one from the Crystallography Open Database"}, "ground_state": {"method": "r²SCAN+rVV10", "program": "dft", "energy_above_hull_meV_per_atom": 100, "magnetic_order": "none"}, "notes_on_the_results": {"notes": ["Holes, whose edge lies at the zone-boundary point k = (0, 0.5, 0): 3.71 mₑ along b, 4.01 along a and 69 along c, with a harmonic mean of 5.62. Their density-of-states mass, with all bands and valleys, is 9.16 mₑ. Two bands meet at the edge, to within 5 meV.", "The remaining notes are on the crystal's structure and ground state.", "Its volume ends 8% smaller than in the measured structure from which it began. The calculation leaves out thermal and zero-point expansion."], "on_the_method": {"known_error": "We have no test on crystals of molecules or on bands as narrow as its electrons' and holes', whose masses depend strongly on the functional, and whose real carriers often hop as small polarons."}}, "run_times": {"this_property": ["r²SCAN+rVV10 single point with band energies, 6 runs (68 atoms, 24 k-points): from 8 s (bands at 2 k-points) to 75 s (bands at 320 k-points) on 16 vCPUs (AMD EPYC), summing to 4.7 min.", "BoltzTraP2, band interpolation and Boltzmann transport (68 atoms, 8 bands, 285 irreducible k-points): 3 s on 4 vCPUs (Intel Xeon).", "Together these used 75 vCPU-minutes."]}}